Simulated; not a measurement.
{"formula": "Na4MgF6", "space_group": "R-3c", "property": "electric field gradients and quadrupole couplings", "method": {"name": "r²SCAN", "program": "dft", "known_error": "In our tests on 74 crystals, 83 quadrupole couplings of various elements lay typically 10% from the measured ones, and within 25% four times in five, though small ones can be far off."}, "notes": ["The gradients are for atoms at rest. Vzz is the tensor's principal value of largest size. A coupling is the size of eQVzz/h, for the isotope's tabulated quadrupole moment Q (Stone, IAEA, INDC(NDS)-0833, 2021). A site's number counts its element's sites in the structure's order.", "The remaining notes are on the crystal's structure and ground state.", "The gap of a halide in r²SCAN is typically 25 to 35% too narrow, by our tests."], "values": {"sites": {"Na1": {"Vzz_1e21_V_per_m2": -1.07, "asymmetry": 0.0, "Vzz_axis": "along c", "isotope": "23Na", "quadrupole_coupling_size_MHz": 2.69, "highest_NQR_line_MHz": 1.35}, "Na2": {"Vzz_1e21_V_per_m2": 0.39, "asymmetry": 0.72, "Vzz_axis": "at right angles to c", "isotope": "23Na", "quadrupole_coupling_size_MHz": 0.977, "highest_NQR_line_MHz": 0.529}, "Mg": {"Vzz_1e21_V_per_m2": 0.028, "asymmetry": 0.0, "isotope": "25Mg", "quadrupole_coupling_size_MHz": 0.136, "highest_NQR_line_MHz": 0.041}, "F": {"Vzz_1e21_V_per_m2": 1.36, "asymmetry": 0.68}}}, "structure": {"cell": {"a": 9.135, "c": 11.014}, "sites": [["Na", "6a", 0, 0, 0.25], ["Na", "18e", 0.3545, 0, 0.25], ["Mg", "6b", 0, 0, 0], ["F", "36f", 0.0329, 0.1887, 0.3958]], "relaxed_in": "r²SCAN", "starting_structure": "a calculated one from the Alexandria database"}, "ground_state": {"method": "r²SCAN", "program": "dft", "energy_above_hull_meV_per_atom": 52, "magnetic_order": "none"}, "run_times": {"this_property": ["r²SCAN single point with electric field gradients (22 atoms, 128 k-points): 19 s on 4 vCPUs (Intel Xeon)."]}}